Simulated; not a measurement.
{"formula": "Sr2Cu2CoAlO7", "space_group": "Ima2", "property": "a calculation that gave no result", "of": {"calculation": "magnetocrystalline anisotropy", "settings": {"functional": "r2SCAN", "self-consistent": false}}, "method": {"name": "magnetocrystalline anisotropy, for the crystal as relaxed in r²SCAN+U (U = 3 eV on Cu and 2.3 eV on Co)", "program": "dft"}, "notes": ["The remaining notes are on the crystal's structure and ground state.", "In our tests on ten oxides and oxychlorides of divalent Cu, the gap in r²SCAN with a U missed measured ones by 0.4 eV on average, and was from 1.0 too narrow to 0.4 too wide.", "r²SCAN+U can choose the wrong magnetic order, or give one to a crystal that really has none.", "Where Cu is beyond divalent, the gap and the moments can be false: r²SCAN with a U gave both to LaCuO₃, whose films are paramagnetic metals (Wang et al., arXiv:2504.07369, 2025)."], "structure": {"cell": {"a": 22.619, "b": 5.338, "c": 5.288}, "sites": [["Sr", "8c", 0.1497, 0.0099, 0], ["Cu", "8c", 0.0604, 0.5006, 0.007], ["Co", "4b", 0.25, 0.561, 0.9644], ["Al", "4a", 0, 0, 0.0065], ["O", "4b", 0.25, 0.6083, 0.6057], ["O", "8c", 0.0542, 0.1781, 0.1853], ["O", "8c", 0.0549, 0.6772, 0.3303], ["O", "8c", 0.1724, 0.025, 0.515]], "relaxed_in": "r²SCAN+U (U = 3 eV on Cu and 2.3 eV on Co)", "starting_structure": "a calculated one from the Materials Project"}, "ground_state": {"method": "r²SCAN+U", "program": "dft", "energy_above_hull_meV_per_atom": 81, "magnetic_order": "antiferromagnetic"}, "notes_on_the_results": {"notes": ["The anisotropy is not settled, since the spins' response to spin–orbit coupling comes out unstable. An unstable response may be the method's fault, or the calculated collinear order may be no minimum."]}, "run_times": {"this_calculation": ["r²SCAN single point with force-theorem magnetic anisotropy, stopped by an error, 3 runs (26 atoms, 35 k-points, spin-polarised): 99 s to 4.7 min each on 16 vCPUs, summing to 9.1 min."]}}